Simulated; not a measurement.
{"formula": "Cu(AsF6)2", "space_group": "P-1", "property": "relaxed structure and formation energy", "method": {"name": "r²SCAN+U+rVV10 (U = 3 eV on Cu)", "program": "dft", "known_error": "On oxides, oxysalts and halides of mono- and divalent Cu in our tests, each left out of the fit of its elements' energies, it missed measured formation enthalpies by 0.02 eV per atom on average. Its competing phases and elements may have used one too. Put on one zero, their energies agreed within 0.13 meV per atom in nine of ten, but about one magnetic run in fifty ended in another state."}, "notes": ["A learned potential took the relaxation's first steps, and DFT finished it. No distortion of lower symmetry was looked for, except any that an order of spins or orbitals brings, so the crystal may be unstable against one.", "The hull is built from a list of measured and predicted phases of these elements, in the same method. Most of those were relaxed by a learned potential and then loosely by DFT, which in a few left the potential's cell as it was.", "The energies of the metals with a U, and of O₂, F₂ and Cl₂, each have a shift that is fitted to measured formation enthalpies.", "A label such as F1 counts that element's sites, in the structure's order.", "The formation energy is relative to Cu's fitted energy, grey As and F₂'s fitted energy.", "Our list of phases has no other structure of this formula, so none was compared.", "Its gap is called direct or indirect in the zone of the magnetic cell, which is twice as large as the crystal's primitive cell and folds its bands.", "In our tests on five chlorides and bromides, the gap in r²SCAN with a U was up to 1.5 eV too narrow. We have tested no fluoride, whose gap may be several eV too narrow.", "r²SCAN+U+rVV10 can choose the wrong magnetic order, or give one to a crystal that really has none."], "caution": "Some of these results are doubtful; see the notes after them.", "structure": {"cell": {"a": 4.791, "b": 5.089, "c": 8.314, "alpha": 74.7, "beta": 89.18, "gamma": 64.36}, "sites": [["Cu", "1a", 0, 0, 0], ["As", "2i", 0.2341, 0.5079, 0.7373], ["F", "2i", 0.1572, 0.2773, 0.2796], ["F", "2i", 0.1998, 0.2576, 0.9379], ["F", "2i", 0.207, 0.265, 0.6401], ["F", "2i", 0.2775, 0.7198, 0.8699], ["F", "2i", 0.2942, 0.7353, 0.5674], ["F", "2i", 0.3632, 0.7236, 0.2072]], "relaxed_in": "r²SCAN+U+rVV10 (U = 3 eV on Cu)", "before_relaxation": {"source": "a guess, made by putting other elements into another crystal's structure, and relaxing or resizing it with learned potentials", "space_group": "P-1", "cell": {"a": 5.02, "b": 5.194, "c": 8.635, "alpha": 75.52, "beta": 88.27, "gamma": 63.58}, "sites": [["Cu", "1a", 0, 0, 0], ["As", "2i", 0.2377, 0.4987, 0.7482], ["F", "2i", 0.1397, 0.2929, 0.27], ["F", "2i", 0.1977, 0.2502, 0.9347], ["F", "2i", 0.2293, 0.2634, 0.6458], ["F", "2i", 0.2569, 0.7155, 0.8839], ["F", "2i", 0.2986, 0.7291, 0.5918], ["F", "2i", 0.3782, 0.7175, 0.1944]]}}, "values": {"formation_energy_eV_per_atom": -2.198, "energy_above_hull_meV_per_atom": 0, "band_gap_eV": 3.03, "gap_is_direct": true, "least_direct_gap_eV": 3.03, "density_g_per_cm3": 4.19, "volume_Å3_per_atom": 11.67, "magnetic_order": "antiferromagnetic", "kind_of_order_is_decided_in_this_method": false, "net_moment_μB_per_formula_unit": 0.0, "dimensions_of_bonding": 2, "is_polar": false, "nearest_neighbours_Å": {"As–F": 1.68, "Cu–F": 1.9}, "neighbours": {"Cu": "6 F (2 at 1.90, 2 at 2.03 and 2 at 2.16 Å) [CuF₆ octahedron, uneven bonds, angles 86 to 94°]", "As": "6 F at 1.68 to 1.87 Å [AsF₆ octahedron, uneven bonds, angles 84 to 97°]", "F1, F3 and F5": "1 As at 1.68 to 1.70 Å", "F2 and F4": "1 As at 1.80 to 1.87 Å and 1 Cu at 1.90 to 2.03 Å (As–F–Cu 136 to 137°)", "F6": "1 As at 1.76 Å and 1 Cu at 2.16 Å (As–F–Cu 145°)"}, "lowest_mixture_of_other_formulas": [{"formula": "Cu(AsF6)F", "space_group": "Imma", "share_of_atoms": 0.6, "formation_energy_eV_per_atom": -2.151, "structure_is_from": "the Materials Project"}, {"formula": "AsF5", "space_group": "P6_3/mmc", "share_of_atoms": 0.4, "formation_energy_eV_per_atom": -2.223, "structure_is_from": "the Materials Project"}], "energy_above_that_mixture_meV_per_atom": -18}, "notes_on_the_results": {"notes": ["The lowest orders that were compared lie within 1 meV per magnetic atom of each other, so in this method the crystal would order only below about 10 K, if at all, unless other pairs of spins couple more strongly.", "The strongest bonds, judged by their lengths, form layers, and the shortest contact between those is F–F at 2.85 Å.", "The magnetic order is undecided, since the lowest states are too close to rank with confidence.", "The gap depends on the order: in r²SCAN+U+rVV10 and on the same k-points, another state, with a net moment of 1.0 μB per formula unit, has a gap that is 0.16 eV narrower.", "Occupations of the d shells' natural orbitals, out of 1 for each spin, with U = 3 eV on Cu: Cu, majority 1.00, 0.99 × 4 and minority 1.00 × 2, 0.99 × 2, 0.17.", "The electrons with a U may settle in several states, and this is the lowest that a search found in this cell."]}, "run_times": {"relaxation_and_ground_state": ["The learned potential PET-MAD, first guess at the structure, which DFT may not use (15 atoms): 17 s on 4 vCPUs (AMD EPYC).", "r²SCAN+U+rVV10 single point, 17 runs (spin-polarised): from 8 s (30 atoms, 16 k-points, light settings) to 15 s (30 atoms, 36 k-points, light settings) on 16 vCPUs (AMD EPYC), summing to 3.2 min.", "r²SCAN+U+rVV10 single point (15 atoms, 60 k-points, light settings): 11 s on 4 vCPUs (AMD EPYC).", "r²SCAN+U+rVV10 search for the lowest filling of the orbitals (15 atoms, 18 k-points, spin-polarised, light settings): 25 s on 4 vCPUs (AMD EPYC).", "r²SCAN+U+rVV10 search for the lowest filling of the orbitals (30 atoms, 12 k-points, spin-polarised, light settings): 18 s on 16 vCPUs (AMD EPYC).", "r²SCAN+U+rVV10 relaxation, 4 runs (spin-polarised): from 30 s (15 atoms, 224 k-points, 2 steps) to 46 s (30 atoms, 128 k-points, 2 steps) on 16 vCPUs (AMD EPYC), summing to 2.5 min.", "r²SCAN+U+rVV10 single point with band energies, 2 runs (30 atoms, 128 k-points, spin-polarised): 39 s (bands at 61 k-points) and 61 s (bands at 108 k-points) on 16 vCPUs (AMD EPYC).", "Together these used 2.1 vCPU-hours."]}}